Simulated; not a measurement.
{"formula": "Ag5In", "space_group": "P-62m", "property": "relaxed structure and formation energy", "method": {"name": "r²SCAN", "program": "dft", "known_error": "On alloys and other crystals with few anions or none in our tests, it missed measured formation enthalpies by 0.05 eV per atom and volumes by 1.5% on average. Its competing phases and elements may have used any of our builds. Put on one zero, their energies agreed within 0.13 meV per atom in nine of ten, but about one magnetic run in fifty ended in another state."}, "notes": ["A learned potential took the relaxation's first steps, and DFT finished it. No distortion of lower symmetry was looked for, except any that an order of spins or orbitals brings, so the crystal may be unstable against one.", "The hull is built from a list of measured and predicted phases of these elements, in the same method. Most of those were relaxed by a learned potential and then loosely by DFT, which in a few left the potential's cell as it was.", "In our tests the cohesive energies of 22 transition metals missed by 0.4 eV per atom on average, and a compound carries its elements' errors in proportion.", "The states at the Fermi level are averaged over about 0.1 eV.", "A label such as Ag1 counts that element's sites, in the structure's order.", "The formation energy is relative to fcc Ag and tetragonal In."], "structure": {"cell": {"a": 5.069, "c": 4.836}, "sites": [["Ag", "2c", "1/3", "2/3", 0], ["Ag", "3g", 0.3351, 0, 0.5], ["In", "1a", 0, 0, 0]], "relaxed_in": "r²SCAN", "before_relaxation": {"source": "a calculated one from the Alexandria database", "space_group": "P-62m", "cell": {"a": 5.132, "c": 4.878}, "sites": [["Ag", "2c", "1/3", "2/3", 0], ["Ag", "3g", 0.3351, 0, 0.5], ["In", "1a", 0, 0, 0]]}}, "values": {"formation_energy_eV_per_atom": -0.042, "energy_above_hull_meV_per_atom": 0, "cohesive_energy_eV_per_atom": 2.83, "band_gap_eV": 0.0, "states_at_fermi_level_per_eV_per_atom": 0.24, "unenhanced_sommerfeld_coefficient_mJ_per_K2_per_mol_of_atoms": 0.57, "density_g_per_cm3": 10.09, "volume_Å3_per_atom": 17.94, "magnetic_order": "none", "dimensions_of_bonding": 3, "is_polar": false, "nearest_neighbours_Å": {"Ag–Ag": 2.92, "Ag–In": 2.93}, "neighbours": {"Ag1": "9 Ag (3 at 2.93 and 6 at 2.95 Å) and 3 In at 2.93 Å [anticuboctahedron]", "Ag2": "10 Ag (4 at 2.92, 2 at 2.94 and 4 at 2.95 Å) and 2 In at 2.96 Å [anticuboctahedron]", "In": "12 Ag (6 at 2.93 and 6 at 2.96 Å) [anticuboctahedron]"}, "lowest_mixture_of_other_formulas": [{"formula": "Ag7In", "space_group": "Fm-3m", "share_of_atoms": 0.667, "formation_energy_eV_per_atom": -0.032, "structure_is_from": "Alexandria"}, {"formula": "Ag3In", "space_group": "Pmmn", "share_of_atoms": 0.333, "formation_energy_eV_per_atom": -0.054, "structure_is_by_analogy": true}], "energy_above_that_mixture_meV_per_atom": -3}, "notes_on_the_results": {"notes": ["Another structure of this formula, one from Alexandria in space group C2/m, lies 2 meV per atom above the crystal, which counts as a tie, and has nearly the same volume.", "No lower state came from starting with parallel spins."]}, "run_times": {"relaxation_and_ground_state": ["The learned potential PET-MAD, first guess at the structure, which DFT may not use (6 atoms): 14 s on 4 vCPUs (AMD EPYC).", "r²SCAN single point, 5 runs (6 atoms): from 10 s (392 k-points, light settings) to 20 s (10×10×10 k-mesh) on 4 vCPUs (Intel Xeon), summing to 69 s.", "r²SCAN relaxation (6 atoms, 8×8×8 k-mesh, 6 steps): 21 s on 4 vCPUs (Intel Xeon).", "r²SCAN relaxation (6 atoms, 10×10×10 k-mesh, 5 steps): 12 s on 16 vCPUs (Intel Xeon).", "r²SCAN single point with band energies (6 atoms, 8×8×8 k-mesh, bands at 188 k-points): 32 s on 4 vCPUs (Intel Xeon).", "Together these used 12 vCPU-minutes."]}}